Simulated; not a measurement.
{"formula": "CsCoMo2O8", "space_group": "C2/m", "property": "band gap", "method": {"name": "HSE06, without phonons or spin–orbit coupling, but for the values that name the coupling", "program": "dft", "known_error": "In our tests on eight compounds of Cr, Fe, Co or Ni without moments, HSE06's gap was always wider than the measured one, by 0.5 to 2.3 eV, about as much as it lay above plain r²SCAN's."}, "notes": ["If this gap lies between the filled and the empty d levels of Co, HSE06 may overstate it, since in pyrite it sets such levels over 1 eV farther apart than GW does (Zhang and Jiang, 2021, Front. Chem. 9, 747972).", "HSE06's band edges were sought on its k-mesh, at points where the ground state's bands lie at or near their edges, and where its own levels pointed to a narrower gap. So a place that symmetry doesn't fix is usually taken from those bands, and is only rough.", "Coordinates of k are in the reciprocal axes of the conventional cell."], "caution": "The crystal's structure or ground state is in some doubt; see the notes after the results.", "structure": {"cell": {"a": 8.869, "b": 5.585, "c": 8.518, "beta": 95.1}, "sites": [["Cs", "2a", 0, 0, 0], ["Co", "2c", 0, 0, 0.5], ["Mo", "4i", 0.3716, 0, 0.6781], ["O", "4i", 0.2111, 0, 0.5403], ["O", "4i", 0.3236, 0, 0.87], ["O", "8j", 0.0145, 0.2389, 0.344]], "relaxed_in": "r²SCAN+U (U = 2.3 eV on Co and 2.7 eV on Mo)", "starting_structure": "a calculated one from the Open Quantum Materials Database"}, "values": {"band_gap_eV": 3.91, "gap_type": "indirect", "valence_top_at": "zone-boundary point k = (1, 0, 0)", "conduction_bottom_at": "near k = (0.55, 0, 0.14)", "least_direct_gap_eV": 3.94, "least_direct_gap_at": "near k = (0.67, 0, 0.25)", "band_gap_with_spin_orbit_eV": 3.91}, "ground_state": {"method": "r²SCAN+U", "program": "dft", "energy_above_hull_meV_per_atom": 28, "band_gap_eV": 2.73, "magnetic_order": "none"}, "notes_on_the_results": {"notes": ["Spin–orbit coupling doesn't change the gap in r²SCAN on this structure, and so is taken not to change HSE06's.", "The remaining notes are on the crystal's structure and ground state.", "In its magnetic order, a distortion shifts atoms by up to 0.03 Å, which is averaged out in the structure that is given."]}, "run_times": {"this_property": ["HSE06 single point with band energies (12 atoms, 48 k-points, bands at 8 k-points): 16 s on 16 vCPUs (AMD EPYC).", "r²SCAN single point, 2 runs (12 atoms): 9 s (48 k-points) and 23 s (196 k-points) on 4 vCPUs (Intel Xeon).", "r²SCAN single point with band energies (12 atoms, 48 k-points, bands at 80 k-points): 7 s on 16 vCPUs (Intel Xeon).", "r²SCAN single point with band energies, 2 runs (12 atoms, 48 k-points): 8 s (bands at 11 k-points) and 14 s (bands at 29 k-points) on 4 vCPUs (Intel Xeon).", "r²SCAN+SOC single point with band energies (12 atoms, 48 k-points, with a search for the band edges over many further k-points): 10 s on 16 vCPUs (Intel Xeon).", "Together these used 12 vCPU-minutes.", "Of these, the runs added for a hybrid functional (methods run: HSE06) used 4.3 vCPU-minutes.", "Of these, the runs added for a study of the band edges with spin–orbit coupling (methods run: r²SCAN, r²SCAN+SOC) used 8.1 vCPU-minutes.", "A calculation may also rest on runs that weren't added for it."]}}